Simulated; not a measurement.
{"series": "Ti(N(CH3)2)2(Cp)* → Ti(N(CH3)2)2* + (Cp)* (Cp is cyclopentadienyl, C5H5), on the clean faces of conductors", "what_changes": "the face", "about": "These values are gathered from the members' own records, and the series may have further members that aren't given here. A pair of members is compared in the methods that have both. The methods disagree on it if two put it in opposite orders, each by more than any stated margin, and it's otherwise too close to tell if one is within that margin. Signs are counted likewise. A percentage is null where the mean size is within the margin. Agreement between methods doesn't show that they're right.", "quantities": [{"quantity": "the reaction's energy, in eV", "methods_and_checks": ["Plane-wave PAW DFT. rev-vdW-DF2 made the structures and vibrations, from starts that learned potentials proposed, and r²SCAN+rVV10, optB88-vdW and RPBE are single points on those structures. optB88-vdW is close kin to rev-vdW-DF2, so their agreement shows little, and RPBE has no dispersion, so it binds large fragments too weakly. A star marks what is adsorbed. Each fragment is alone in its cell on a clean face, where a film that grows is crowded and rough. Energies are electronic, with no zero-point energy unless they say so. Against 9 binding energies of H, O and small molecules on Ru, Rh and Ir, derived from measurements, the mean absolute error was 0.33 eV (29% of the mean size) in rev-vdW-DF2, 0.49 (43%) in r²SCAN+rVV10, 0.33 (29%) in optB88-vdW and 0.29 (25%) in RPBE. In rev-vdW-DF2, all of them were too strong. RPBE's error is mostly that of NH₃ and two alkanes, which it binds too weakly or not at all. In rev-vdW-DF2, 7 differences between them of over 0.2 eV (0.61 on average) were 25% off, and 100% had the right sign. So rev-vdW-DF2 missed our pass mark (0.2 eV and 25%, with differences under 50% off and 85% right in sign). Trends between faces are barely tested. No measured case had a halogen, a precursor or a large ligand, or was on Mo or a compound. In all 26 whole reactions that were checked against tabulated enthalpies (of metal halides, carbonyls and RuO₄), all four methods put the way from the gaseous precursor to the film too far uphill, by a mean 1.6 to 1.9 eV a molecule (47% to 57% of the mean size). Their spread doesn't show this error, and how it's shared among the steps is unknown."], "members": [{"member": "Al₃Ti(110)", "note": "Ti(N(CH3)2)2(Cp)* has a moment in r²SCAN+rVV10 that differs from rev-vdW-DF2's by over 2 μB, so that energy may include the slab's own magnetism. Ti(N(CH3)2)2* has a moment in r²SCAN+rVV10 that differs from rev-vdW-DF2's by over 2 μB, so that energy may include the slab's own magnetism.", "rev-vdW-DF2": 0.51, "r²SCAN+rVV10": 0.52, "optB88-vdW": 0.51, "RPBE": 0.12}, {"member": "C49-TiSi₂(021)", "rev-vdW-DF2": 0.28, "r²SCAN+rVV10": 0.35, "optB88-vdW": 0.29, "RPBE": 0.0}, {"member": "C54-TiSi₂(111)", "note": "(Cp)* moves an atom of the slab by 1.39 Å, so it doesn't simply lie on the face as that was cut.", "rev-vdW-DF2": 0.42, "r²SCAN+rVV10": 0.54, "optB88-vdW": 0.39, "RPBE": -0.08}, {"member": "C54-TiSi₂(131)", "rev-vdW-DF2": -0.74, "r²SCAN+rVV10": -0.67, "optB88-vdW": -0.68, "RPBE": -0.89}, {"member": "TiN(100)", "rev-vdW-DF2": 0.92, "r²SCAN+rVV10": 0.88, "optB88-vdW": 0.86, "RPBE": 0.72}, {"member": "TiSi(210)", "rev-vdW-DF2": 0.22, "r²SCAN+rVV10": 0.39, "optB88-vdW": 0.29, "RPBE": 0.03}, {"member": "γ-TiAl(110)", "note": "Ti(N(CH3)2)2* has a moment, but r²SCAN+rVV10 would make the whole slab a magnet. So that method ran without spin, and its energy includes rev-vdW-DF2's change with spin, of -0.01 eV. Ti(N(CH3)2)2* has a moment in RPBE that differs from rev-vdW-DF2's by over 2 μB, so that energy may include the slab's own magnetism.", "rev-vdW-DF2": 0.62, "r²SCAN+rVV10": 0.72, "optB88-vdW": 0.64, "RPBE": 0.26}]}, {"quantity": "the barrier, as the rise from the reactants to the highest of them, the top and the products, in eV"}]}